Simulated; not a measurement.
{"formula": "Mg2Zn3Ga3", "space_group": "Pmmm", "property": "Bader charges", "method": {"name": "r²SCAN, with Bader's analysis of the density", "program": "our DFT code", "known_error": "In our tests on over 100 crystals, our DFT code's and VASP's mean charges of an element differed by 0.01 e in the median, and by about 0.3 e at most, in perchlorates, where our DFT code's match a calculation with all the electrons."}, "notes": ["Sites are numbered by element in the order of the structure's list, and are given only where an element's atoms differ by 0.05 e or more.", "A Bader charge is not an oxidation state: in a salt it's usually smaller, and in an alloy it also counts how the atoms share the space.", "Our own script averages the atoms' charges, and gives any maximum of the density on a bond between two like atoms of a non-metal or metalloid to those atoms.", "Electrons between the atoms, as in an electride, count as an atom's unless the density has a maximum there."], "structure": {"cell": {"a": 4.037, "b": 4.038, "c": 8.135}, "sites": [["Mg", "2q", 0, 0, 0.2479], ["Zn", "1b", 0.5, 0, 0], ["Zn", "1e", 0, 0.5, 0], ["Zn", "1g", 0, 0.5, 0.5], ["Ga", "1d", 0.5, 0, 0.5], ["Ga", "2t", 0.5, 0.5, 0.2394]], "relaxed_in": "r²SCAN", "starting_structure": "a calculated one from the Alexandria database"}, "values": {"mean_charges_e": {"Mg": 1.59, "Zn": -0.42, "Ga": -0.64}, "charges_of_unlike_sites_e": {"Zn1": -0.45, "Zn2": -0.43, "Zn3": -0.36, "Ga1": -0.6, "Ga2": -0.66}, "mean_basin_volumes_Å3": {"Mg": 6.0, "Zn": 18.7, "Ga": 21.6}}, "ground_state": {"method": "r²SCAN", "program": "our DFT code", "energy_above_hull_meV_per_atom": 80, "magnetic_order": "none"}, "run_times": {"this_property": ["Our DFT code, r²SCAN single point with Bader charges (8 atoms, 648 k-points): 29 s on 4 vCPUs (AMD EPYC)."]}}